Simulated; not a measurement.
{"formula": "LuP3O9", "space_group": "Cc", "property": "elastic stiffness", "method": {"name": "r²SCAN, from the stresses under strains of about 1% with the atoms relaxed, at 0 K", "program": "dft", "known_error": "In our tests of r²SCAN on semiconductors and insulators without moments, the bulk modulus was typically 6% from the measured one (167 crystals), and the shear modulus 4%, mostly too high (57)."}, "notes": ["The constants are the independent ones, in Voigt's notation, with x along a and y in the plane of a and b.", "The first three moduli are a polycrystal's, as Hill's means of Reuss's and Voigt's bounds, and they give the sound speeds and the Debye temperature. The hydrostatic bulk modulus is a single crystal's, in the limit of zero pressure. The minimum conductivity is Cahill's estimate of what vibrations alone would carry in the same solid fully disordered, at high temperature, and isn't the crystal's.", "An elastically stable crystal can still have unstable vibrations.", "The remaining notes are on the crystal's structure and ground state.", "The gap in r²SCAN is typically 20 to 30% too narrow, by our tests."], "caution": "The crystal's structure or ground state is in some doubt; see the notes after the results.", "structure": {"cell": {"a": 14.032, "b": 6.687, "c": 9.972, "beta": 127.51}, "sites": [["Lu", "4a", 0, 0.2338, 0], ["P", "4a", 0.1499, 0.4129, 0.8336], ["P", "4a", 0.2574, 0.0778, 0.773], ["P", "4a", 0.3497, 0.3951, 0.6651], ["O", "4a", 0.0626, 0.3226, 0.8542], ["O", "4a", 0.1024, 0.4863, 0.1709], ["O", "4a", 0.1359, -0.0075, 0.1275], ["O", "4a", 0.2291, 0.4289, 0.4798], ["O", "4a", 0.2476, 0.2489, 0.876], ["O", "4a", 0.3213, 0.1828, 0.7037], ["O", "4a", 0.3441, 0.0718, 0.3988], ["O", "4a", 0.3633, 0.4531, 0.285], ["O", "4a", 0.4524, 0.3716, 0.6594]], "relaxed_in": "r²SCAN", "starting_structure": "a calculated one from the Materials Project"}, "values": {"bulk_modulus_GPa": 39.2, "shear_modulus_GPa": 31.8, "young_modulus_GPa": 75.1, "poisson_ratio": 0.18, "elastically_stable": true, "elastic_constants_GPa": {"C11": 107, "C12": 22.7, "C13": 13.3, "C22": 77.9, "C23": 25.9, "C33": 59.9, "C44": 35.5, "C55": 29.9, "C66": 41.8, "C15": -17.9, "C25": -3.4, "C35": -3.4, "C46": 8.4}, "density_g_per_cm3": 3.69, "hydrostatic_bulk_modulus_GPa": 37.4, "bulk_modulus_bounds_GPa": [37.4, 40.9], "shear_modulus_bounds_GPa": [30.0, 33.6], "universal_anisotropy_index": 0.71, "bulk_over_shear_modulus": 1.23, "young_moduli_along_x_y_z_GPa": [90.2, 63.9, 50.9], "linear_compressibilities_along_x_y_z_per_TPa": [7.48, 6.8, 12.5], "longitudinal_sound_speed_km_per_s": 4.7, "transverse_sound_speed_km_per_s": 2.94, "mean_sound_speed_km_per_s": 3.24, "debye_temperature_K": 397, "minimum_lattice_thermal_conductivity_W_per_m_K": 1.0}, "ground_state": {"method": "r²SCAN", "program": "dft", "energy_above_hull_meV_per_atom": 11, "magnetic_order": "none"}, "notes_on_the_results": {"notes": ["The remaining notes are on the crystal's structure and ground state.", "The crystal lies 11 meV per atom above another structure of this formula, one from the Materials Project in space group P2_1/m."]}, "run_times": {"this_property": ["r²SCAN relaxation in a fixed cell for the elastic constants, 5 runs (26 atoms, 48 k-points): from 57 s (6 steps) to 9.0 min (7 steps) on 4 vCPUs, summing to 15 min.", "r²SCAN relaxation in a fixed cell for the elastic constants, 3 runs (26 atoms, 48 k-points): from 16 s (6 steps) to 41 s (7 steps) on 16 vCPUs (AMD EPYC), summing to 79 s.", "r²SCAN relaxation in a fixed cell for the elastic constants (26 atoms, 48 k-points, 2 steps): 4 s on one H100 GPU.", "Together these used 82 vCPU-minutes and 4 s of an H100."]}}